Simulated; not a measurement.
{"formula": "TlI", "space_group": "Pm-3m", "property": "cell", "units": {"volume": "Å³ per atom", "a": "Å"}, "notes": ["A calculated cell leaves out zero-point and thermal expansion, unless its method names them.", "The starting structure is a calculated one from the Materials Project, with 2 atoms in the primitive cell.", "A method without structure_from relaxed the crystal itself. Its time sums all of its runs on this crystal, with any search of magnetic orders. A method with structure_from starts from that ground state, whose runs its time leaves out, and so does one with relaxed_again_from, which then relaxes the crystal by its own method. Runs on elements and free atoms, which many crystals share, are mostly left out too. Machines differ, so like runs' times can differ severalfold. K-points are counted before symmetry."], "calculated": {"the local density approximation": [{"method": "LDA", "program": "our DFT code", "values": {"volume": 33.53, "a": 4.063}, "vCPU_hours": 0.028, "longest_run": "Our DFT code, LDA relaxation (2 atoms, 9×9×9 k-mesh, 4 steps): 10 s on 4 vCPUs (Intel Xeon)"}], "GGAs": [{"method": "AM05", "program": "VASP 6.6.1", "values": {"volume": 36.99, "a": 4.198}}, {"method": "BLYP", "program": "our DFT code", "values": {"volume": 44.17, "a": 4.454}, "vCPU_hours": 0.043, "longest_run": "Our DFT code, BLYP relaxation (2 atoms, 108 k-points, 8 steps): 22 s on 4 vCPUs (Intel Xeon)"}, {"method": "PBE", "program": "our DFT code", "values": {"volume": 39.34, "a": 4.285}, "vCPU_hours": 0.013, "longest_run": "Our DFT code, PBE single point (2 atoms, 108 k-points, spin-polarised): 3 s on 4 vCPUs (AMD EPYC)"}, {"method": "PBEsol", "program": "our DFT code", "values": {"volume": 35.38, "a": 4.136}, "vCPU_hours": 0.022, "longest_run": "Our DFT code, PBEsol relaxation (2 atoms, 9×9×9 k-mesh, 4 steps): 5 s on 4 vCPUs (Intel Xeon)"}, {"method": "revPBE", "program": "our DFT code", "values": {"volume": 42.52, "a": 4.398}, "vCPU_hours": 0.026, "longest_run": "Our DFT code, revPBE relaxation (2 atoms, 108 k-points, 8 steps): 8 s on 4 vCPUs (Intel Xeon)"}, {"method": "RPBE", "program": "our DFT code", "values": {"volume": 43.91, "a": 4.445}, "vCPU_hours": 0.033, "longest_run": "Our DFT code, RPBE relaxation (2 atoms, 500 k-points, 4 steps): 8 s on 4 vCPUs (Intel Xeon)"}], "GGAs with dispersion forces": [{"method": "BEEF-vdW", "program": "VASP 6.6.1", "values": {"volume": 41.34, "a": 4.357}}, {"method": "optB86b-vdW", "program": "VASP 6.6.1", "values": {"volume": 36.87, "a": 4.193}}, {"method": "optB88-vdW", "program": "VASP 6.6.1", "values": {"volume": 37.86, "a": 4.231}}, {"method": "PBE+D3", "program": "our DFT code", "values": {"volume": 36.83, "a": 4.192}, "vCPU_hours": 0.016, "longest_run": "Our DFT code, PBE+D3 relaxation (2 atoms, 108 k-points, 8 steps): 5 s on 4 vCPUs (AMD EPYC)"}, {"method": "rev-vdW-DF2", "program": "VASP 6.6.1", "values": {"volume": 37.18, "a": 4.205}}, {"method": "revPBE+D3", "program": "our DFT code", "caution": "Some of these results are doubtful; see the notes after them.", "values": {"volume": 41.01, "a": 4.345}, "vCPU_hours": 0.026, "longest_run": "Our DFT code, revPBE+D3 single point (2 atoms, 108 k-points, spin-polarised): 6 s on 4 vCPUs (Intel Xeon)", "notes_on_the_results": {"notes": ["D3's coefficients change steeply with this crystal's size, which may have given it a false cell, energy, modulus or magnetic order."]}}, {"method": "rVV10", "program": "VASP 6.6.1", "values": {"volume": 38.13, "a": 4.241}}, {"method": "vdW-DF-cx", "program": "VASP 6.6.1", "values": {"volume": 35.86, "a": 4.155}}, {"method": "vdW-DF2", "program": "VASP 6.6.1", "values": {"volume": 42.92, "a": 4.411}}, {"method": "vdW-DF3-opt2", "program": "VASP 6.6.1", "values": {"volume": 36.71, "a": 4.188}}], "meta-GGAs": [{"method": "LAK", "program": "VASP 6.6.1", "values": {"volume": 41.46, "a": 4.361}}, {"method": "MS2", "program": "VASP 6.6.1", "values": {"volume": 36.9, "a": 4.195}}, {"method": "OFR2", "program": "VASP 6.6.1", "values": {"volume": 36.11, "a": 4.164}}, {"method": "revTPSS", "program": "VASP 6.6.1", "values": {"volume": 37.01, "a": 4.199}}, {"method": "r²SCAN", "program": "our DFT code", "values": {"volume": 38.24, "a": 4.245}, "vCPU_hours": 0.048, "longest_run": "Our DFT code, r²SCAN relaxation (2 atoms, 108 k-points, 4 steps): 15 s on 4 vCPUs (Intel Xeon)"}, {"method": "r²SCAN+D3", "program": "our DFT code", "values": {"volume": 37.14, "a": 4.204}, "vCPU_hours": 0.039, "longest_run": "Our DFT code, r²SCAN+D3 relaxation (2 atoms, 108 k-points, 8 steps): 12 s on 4 vCPUs (Intel Xeon)"}, {"method": "r²SCAN+D4", "program": "our DFT code", "values": {"volume": 38.26, "a": 4.245}, "vCPU_hours": 0.03, "longest_run": "Our DFT code, r²SCAN+D4 single point (2 atoms, 108 k-points, spin-polarised): 6 s on 4 vCPUs (Intel Xeon)"}, {"method": "r²SCAN+rVV10", "program": "our DFT code", "values": {"volume": 36.67, "a": 4.186}, "vCPU_hours": 0.074, "longest_run": "Our DFT code, r²SCAN+rVV10 relaxation (2 atoms, 500 k-points, 4 steps): 31 s on 4 vCPUs (Intel Xeon)"}, {"method": "r²SCAN-L", "program": "VASP 6.6.1", "values": {"volume": 38.55, "a": 4.256}}, {"method": "SCAN", "program": "VASP 6.6.1", "values": {"volume": 37.74, "a": 4.226}}], "hybrid functionals": [{"method": "B3LYP", "program": "our DFT code", "values": {"volume": 42.57, "a": 4.399}, "vCPU_hours": 0.13, "longest_run": "Our DFT code, r²SCAN relaxation (2 atoms, 108 k-points, 4 steps): 15 s on 4 vCPUs (Intel Xeon)"}, {"method": "HSE06", "program": "our DFT code", "values": {"volume": 38.69, "a": 4.261}, "vCPU_hours": 0.49, "longest_run": "Our DFT code, HSE06 relaxation (2 atoms, 54 k-points, 4 steps): 73 s on 16 vCPUs (Intel Xeon)"}, {"method": "HSE06+D3", "program": "our DFT code", "values": {"volume": 35.45, "a": 4.139}, "vCPU_hours": 0.48, "longest_run": "Our DFT code, HSE06+D3 relaxation (2 atoms, 5×5×5 k-mesh, 5 steps): 64 s on 16 vCPUs (Intel Xeon)"}, {"method": "HSEsol", "program": "our DFT code", "values": {"volume": 35.85, "a": 4.155}, "vCPU_hours": 0.23, "longest_run": "Our DFT code, HSEsol single point with band energies (2 atoms, 128 k-points, bands at 2 k-points): 28 s on 16 vCPUs (Intel Xeon)"}, {"method": "PBE0", "program": "our DFT code", "values": {"volume": 38.57, "a": 4.257}, "vCPU_hours": 0.33, "longest_run": "Our DFT code, PBE0 relaxation (2 atoms, 54 k-points, 4 steps): 50 s on 16 vCPUs (Intel Xeon)"}, {"method": "r²SCAN0", "program": "our DFT code", "values": {"volume": 38.18, "a": 4.243}, "vCPU_hours": 0.19, "longest_run": "Our DFT code, r²SCAN0 relaxation (2 atoms, 54 k-points, 3 steps): 24 s on 16 vCPUs (Intel Xeon)"}, {"method": "r²SCANh", "program": "our DFT code", "values": {"volume": 38.18, "a": 4.243}, "vCPU_hours": 0.23, "longest_run": "Our DFT code, r²SCANh relaxation (2 atoms, 54 k-points, 3 steps): 28 s on 16 vCPUs (Intel Xeon)"}]}}